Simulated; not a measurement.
{"series": "Responses to fields and strains: ZrO2 with 2 X on cation sites and 1 anion vacancy, in a cell of 32 formula units, as a (111) film at 0% strain", "what_changes": "the element X", "about": "These values are gathered from the members' own records, and the series may have further members that aren't given here. A pair of members is compared in the methods that have both. The methods disagree on it if two put it in opposite orders, each by more than any stated margin, and it's otherwise too close to tell if one is within that margin. Signs are counted likewise. A percentage is null where the mean size is within the margin. Agreement between methods doesn't show that they're right.", "quantities": [{"quantity": "the polar phase's static permittivity normal to the film", "methods_and_checks": ["DFT, for one domain at 0 K, from structures that the learned potential PET-MAD proposed. Each functional has its own relaxations. Against measurements, the static permittivity of stress-free cells in r²SCAN+rVV10 had errors of −31 to +145% (8 values) in HfO2 and its alloys and −11 to +27% (6 values) in ZrO2 and its alloys."], "members": [{"member": "Al", "r²SCAN+rVV10": 30.7, "r²SCAN": 30.6, "PBEsol": 33.3, "LDA": 32.5}, {"member": "Y", "r²SCAN+rVV10": 25.1, "r²SCAN": 25.8, "PBEsol": 26.4, "LDA": 25.0}, {"member": "La", "r²SCAN+rVV10": 26.5, "r²SCAN": 27.4, "PBEsol": 27.8, "LDA": 26.1}, {"member": "Gd", "r²SCAN+rVV10": 25.9, "r²SCAN": 26.5, "PBEsol": 27.0, "LDA": 26.8}, {"member": "Ga", "r²SCAN+rVV10": 29.8, "r²SCAN": 30.5, "PBEsol": 30.9, "LDA": 29.8}, {"member": "Sc", "r²SCAN+rVV10": 24.5, "r²SCAN": 25.2, "PBEsol": 25.8, "LDA": 24.3}, {"member": "In", "r²SCAN+rVV10": 24.4, "r²SCAN": 25.2, "PBEsol": 25.7, "LDA": 24.1}, {"member": "Nd", "r²SCAN+rVV10": 25.8, "r²SCAN": 26.7, "PBEsol": 27.2, "LDA": 25.6}, {"member": "Er", "r²SCAN+rVV10": 24.9, "r²SCAN": 25.7, "PBEsol": 26.2, "LDA": 24.8}, {"member": "Lu", "r²SCAN+rVV10": 24.6, "r²SCAN": 25.3, "PBEsol": 25.8, "LDA": 24.4}], "agreement": {"margin": 0.3, "all methods": {"on_each_member's_sign": {"agree": 10, "disagree": 0}, "on_each_pair's_order": {"agree": 37, "disagree": 1, "too_close_to_tell": 7}}, "r²SCAN against r²SCAN+rVV10": {"on_each_member's_sign": {"agree": 10, "disagree": 0}, "on_each_pair's_order": {"agree": 38, "disagree": 0, "too_close_to_tell": 7}, "mean_difference": 0.67, "mean_absolute_difference_as_percent_of_the_mean_size": 2.6, "mean_absolute_difference_in_changes_between_members_as_percent_of_their_mean_size": 11.1}, "PBEsol against r²SCAN+rVV10": {"on_each_member's_sign": {"agree": 10, "disagree": 0}, "on_each_pair's_order": {"agree": 39, "disagree": 0, "too_close_to_tell": 6}, "mean_difference": 1.39, "mean_absolute_difference_as_percent_of_the_mean_size": 5.3, "mean_absolute_difference_in_changes_between_members_as_percent_of_their_mean_size": 15.0}, "LDA against r²SCAN+rVV10": {"on_each_member's_sign": {"agree": 10, "disagree": 0}, "on_each_pair's_order": {"agree": 38, "disagree": 1, "too_close_to_tell": 6}, "mean_difference": 0.12, "mean_absolute_difference_as_percent_of_the_mean_size": 1.6, "mean_absolute_difference_in_changes_between_members_as_percent_of_their_mean_size": 27.7}}}, {"quantity": "the polar phase's e33, in C/m²", "methods_and_checks": ["DFT, for one domain at 0 K, from structures that the learned potential PET-MAD proposed. Each functional has its own relaxations. Signs are for an axis along the polarisation, as counted from the fluorite structure. This quantity wasn't checked against measurements in HfO2 or ZrO2."], "members": [{"member": "Al", "r²SCAN+rVV10": -1.51, "r²SCAN": -1.15, "PBEsol": -1.61, "LDA": -1.92}, {"member": "Y", "r²SCAN+rVV10": -1.44, "r²SCAN": -1.23, "PBEsol": -1.32, "LDA": -1.55}, {"member": "La", "r²SCAN+rVV10": -1.62, "r²SCAN": -1.43, "PBEsol": -1.52, "LDA": -1.77}, {"member": "Gd", "r²SCAN+rVV10": -1.08, "r²SCAN": -0.88, "PBEsol": -0.99, "LDA": -1.08}, {"member": "Ga", "r²SCAN+rVV10": -1.41, "r²SCAN": -1.21, "PBEsol": -1.31, "LDA": -1.48}, {"member": "Sc", "r²SCAN+rVV10": -1.35, "r²SCAN": -1.18, "PBEsol": -1.28, "LDA": -1.49}, {"member": "In", "r²SCAN+rVV10": -1.41, "r²SCAN": -1.27, "PBEsol": -1.34, "LDA": -1.53}, {"member": "Nd", "r²SCAN+rVV10": -1.67, "r²SCAN": -1.45, "PBEsol": -1.53, "LDA": -1.8}, {"member": "Er", "r²SCAN+rVV10": -1.43, "r²SCAN": -1.21, "PBEsol": -1.3, "LDA": -1.53}, {"member": "Lu", "r²SCAN+rVV10": -1.36, "r²SCAN": -1.17, "PBEsol": -1.26, "LDA": -1.48}], "agreement": {"margin": 0.015, "all methods": {"on_each_member's_sign": {"agree": 10, "disagree": 0}, "on_each_pair's_order": {"agree": 27, "disagree": 10, "too_close_to_tell": 8}}, "r²SCAN against r²SCAN+rVV10": {"on_each_member's_sign": {"agree": 10, "disagree": 0}, "on_each_pair's_order": {"agree": 33, "disagree": 8, "too_close_to_tell": 4}, "mean_difference": 0.21, "mean_absolute_difference_as_percent_of_the_mean_size": 14.7, "mean_absolute_difference_in_changes_between_members_as_percent_of_their_mean_size": 31.5}, "PBEsol against r²SCAN+rVV10": {"on_each_member's_sign": {"agree": 10, "disagree": 0}, "on_each_pair's_order": {"agree": 35, "disagree": 4, "too_close_to_tell": 6}, "mean_difference": 0.082, "mean_absolute_difference_as_percent_of_the_mean_size": 7.1, "mean_absolute_difference_in_changes_between_members_as_percent_of_their_mean_size": 35.5}, "LDA against r²SCAN+rVV10": {"on_each_member's_sign": {"agree": 10, "disagree": 0}, "on_each_pair's_order": {"agree": 37, "disagree": 2, "too_close_to_tell": 6}, "mean_difference": -0.135, "mean_absolute_difference_as_percent_of_the_mean_size": 9.5, "mean_absolute_difference_in_changes_between_members_as_percent_of_their_mean_size": 56.0}}}, {"quantity": "the polar phase's d33 with its plane clamped, in pm/V", "methods_and_checks": ["DFT, for one domain at 0 K, from structures that the learned potential PET-MAD proposed. Each functional has its own relaxations. Signs are for an axis along the polarisation, as counted from the fluorite structure. This quantity wasn't checked against measurements in HfO2 or ZrO2."], "members": [{"member": "Al", "r²SCAN+rVV10": -3.59, "r²SCAN": -2.99, "PBEsol": -4.17, "LDA": -3.94}, {"member": "Y", "r²SCAN+rVV10": -1.83, "r²SCAN": -1.89, "PBEsol": -1.57, "LDA": -1.18}, {"member": "La", "r²SCAN+rVV10": -3.62, "r²SCAN": -3.88, "PBEsol": -3.18, "LDA": -2.59}, {"member": "Gd", "r²SCAN+rVV10": -1.12, "r²SCAN": -1.22, "PBEsol": -0.92, "LDA": -0.03}, {"member": "Ga", "r²SCAN+rVV10": -3.79, "r²SCAN": -4.68, "PBEsol": -3.44, "LDA": -2.06}, {"member": "Sc", "r²SCAN+rVV10": -1.5, "r²SCAN": -1.57, "PBEsol": -1.35, "LDA": -1.08}, {"member": "In", "r²SCAN+rVV10": -2.0, "r²SCAN": -2.22, "PBEsol": -1.92, "LDA": -1.53}, {"member": "Nd", "r²SCAN+rVV10": -3.03, "r²SCAN": -3.11, "PBEsol": -2.58, "LDA": -2.15}, {"member": "Er", "r²SCAN+rVV10": -1.78, "r²SCAN": -1.84, "PBEsol": -1.55, "LDA": -1.16}, {"member": "Lu", "r²SCAN+rVV10": -1.63, "r²SCAN": -1.7, "PBEsol": -1.46, "LDA": -1.13}], "agreement": {"margin": 0.05, "all methods": {"on_each_member's_sign": {"agree": 9, "disagree": 0, "too_close_to_tell": 1}, "on_each_pair's_order": {"agree": 36, "disagree": 5, "too_close_to_tell": 4}}, "r²SCAN against r²SCAN+rVV10": {"on_each_member's_sign": {"agree": 10, "disagree": 0}, "on_each_pair's_order": {"agree": 42, "disagree": 1, "too_close_to_tell": 2}, "mean_difference": -0.121, "mean_absolute_difference_as_percent_of_the_mean_size": 10.1, "mean_absolute_difference_in_changes_between_members_as_percent_of_their_mean_size": 29.9}, "PBEsol against r²SCAN+rVV10": {"on_each_member's_sign": {"agree": 10, "disagree": 0}, "on_each_pair's_order": {"agree": 42, "disagree": 1, "too_close_to_tell": 2}, "mean_difference": 0.175, "mean_absolute_difference_as_percent_of_the_mean_size": 12.2, "mean_absolute_difference_in_changes_between_members_as_percent_of_their_mean_size": 24.9}, "LDA against r²SCAN+rVV10": {"on_each_member's_sign": {"agree": 9, "disagree": 0, "too_close_to_tell": 1}, "on_each_pair's_order": {"agree": 37, "disagree": 3, "too_close_to_tell": 5}, "mean_difference": 0.704, "mean_absolute_difference_as_percent_of_the_mean_size": 32.4, "mean_absolute_difference_in_changes_between_members_as_percent_of_their_mean_size": 52.1}}}, {"quantity": "the tetragonal phase's static permittivity normal to the film, with its fourfold axis at about 55° to the film's normal", "methods_and_checks": ["DFT, for one domain at 0 K, from structures that the learned potential PET-MAD proposed. Each functional has its own relaxations. Against measurements, the static permittivity of stress-free cells in r²SCAN+rVV10 had errors of −31 to +145% (8 values) in HfO2 and its alloys and −11 to +27% (6 values) in ZrO2 and its alloys."], "members": [{"member": "Al", "r²SCAN+rVV10": 36.4, "r²SCAN": 34.1, "PBEsol": 38.0, "LDA": 36.6}, {"member": "Y", "r²SCAN+rVV10": 39.6, "r²SCAN": 43.2, "PBEsol": 41.2, "LDA": 34.5}, {"member": "La", "r²SCAN+rVV10": 49.0, "r²SCAN": 48.7, "PBEsol": 47.2, "LDA": 49.3}, {"member": "Gd", "r²SCAN+rVV10": 39.4, "r²SCAN": 43.2, "PBEsol": 41.2, "LDA": 34.5}, {"member": "Ga", "r²SCAN+rVV10": 40.8, "r²SCAN": 44.6, "PBEsol": 43.5, "LDA": 36.1}, {"member": "Sc", "r²SCAN+rVV10": 43.6, "r²SCAN": 49.4, "PBEsol": 46.0, "LDA": 37.1}, {"member": "In", "r²SCAN+rVV10": 47.3, "r²SCAN": 55.5, "PBEsol": 50.9, "LDA": 39.2}, {"member": "Nd", "note": "In r²SCAN+rVV10, r²SCAN and PBEsol the tetragonal cell has distorted with the cell's own period, and only 61 to 69% of the Hf and Zr that could have eight bonds keep them. That can halve its permittivity. The other methods are in a less distorted form.", "r²SCAN+rVV10": 45.7, "r²SCAN": 44.3, "PBEsol": 47.4, "LDA": 38.1}, {"member": "Er", "r²SCAN+rVV10": 39.6, "r²SCAN": 43.4, "PBEsol": 41.3, "LDA": 34.5}, {"member": "Lu", "r²SCAN+rVV10": 39.6, "r²SCAN": 43.7, "PBEsol": 41.5, "LDA": 34.6}], "agreement": {"margin": 0.5, "all methods": {"on_each_member's_sign": {"agree": 10, "disagree": 0}, "on_each_pair's_order": {"agree": 28, "disagree": 7, "too_close_to_tell": 10}}, "r²SCAN against r²SCAN+rVV10": {"on_each_member's_sign": {"agree": 10, "disagree": 0}, "on_each_pair's_order": {"agree": 35, "disagree": 3, "too_close_to_tell": 7}, "mean_difference": 2.91, "mean_absolute_difference_as_percent_of_the_mean_size": 8.8, "mean_absolute_difference_in_changes_between_members_as_percent_of_their_mean_size": 78.9}, "PBEsol against r²SCAN+rVV10": {"on_each_member's_sign": {"agree": 10, "disagree": 0}, "on_each_pair's_order": {"agree": 37, "disagree": 1, "too_close_to_tell": 7}, "mean_difference": 1.72, "mean_absolute_difference_as_percent_of_the_mean_size": 4.9, "mean_absolute_difference_in_changes_between_members_as_percent_of_their_mean_size": 28.7}, "LDA against r²SCAN+rVV10": {"on_each_member's_sign": {"agree": 10, "disagree": 0}, "on_each_pair's_order": {"agree": 33, "disagree": 4, "too_close_to_tell": 8}, "mean_difference": -4.65, "mean_absolute_difference_as_percent_of_the_mean_size": 11.3, "mean_absolute_difference_in_changes_between_members_as_percent_of_their_mean_size": 65.9}}}, {"quantity": "the monoclinic phase's static permittivity normal to the film, with its long axis (when stress-free) at about 55° to the film's normal, its twofold axis at about 55° to the film's normal and the normal within its obtuse angle", "methods_and_checks": ["DFT, for one domain at 0 K, from structures that the learned potential PET-MAD proposed. Each functional has its own relaxations. Against measurements, the static permittivity of stress-free cells in r²SCAN+rVV10 had errors of −31 to +145% (8 values) in HfO2 and its alloys and −11 to +27% (6 values) in ZrO2 and its alloys."], "members": [{"member": "La", "note": "In r²SCAN+rVV10 the monoclinic cell lies 25% of the way from the pure phase to the polar phase, so its permittivity can be far from an undistorted one's.", "r²SCAN+rVV10": 24.5, "r²SCAN": 24.8, "PBEsol": 24.8, "LDA": 23.2}, {"member": "Nd", "r²SCAN+rVV10": 24.1, "r²SCAN": 24.3, "PBEsol": 24.3, "LDA": 22.8}], "agreement": {"margin": 0.2, "all methods": {"on_each_member's_sign": {"agree": 2, "disagree": 0}, "on_each_pair's_order": {"agree": 1, "disagree": 0}}, "r²SCAN against r²SCAN+rVV10": {"on_each_member's_sign": {"agree": 2, "disagree": 0}, "on_each_pair's_order": {"agree": 1, "disagree": 0}, "mean_difference": 0.25, "mean_absolute_difference_as_percent_of_the_mean_size": 1.0, "mean_absolute_difference_in_changes_between_members_as_percent_of_their_mean_size": 25.0}, "PBEsol against r²SCAN+rVV10": {"on_each_member's_sign": {"agree": 2, "disagree": 0}, "on_each_pair's_order": {"agree": 1, "disagree": 0}, "mean_difference": 0.25, "mean_absolute_difference_as_percent_of_the_mean_size": 1.0, "mean_absolute_difference_in_changes_between_members_as_percent_of_their_mean_size": 25.0}, "LDA against r²SCAN+rVV10": {"on_each_member's_sign": {"agree": 2, "disagree": 0}, "on_each_pair's_order": {"agree": 1, "disagree": 0}, "mean_difference": -1.3, "mean_absolute_difference_as_percent_of_the_mean_size": 5.3, "mean_absolute_difference_in_changes_between_members_as_percent_of_their_mean_size": 0.0}}}]}